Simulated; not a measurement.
{"property": "how strain changes a point defect's energies", "host": "rock-salt TiC", "formula": "TiC", "defect": "In on a site of Ti", "symbol": "In_Ti", "method": "Plane-wave PAW DFT, in a supercell of 128 sites with 6×6×6 k-points, Methfessel–Paxton smearing of 0.2 eV and the defect's own symmetry, at 0 K and without vibrations, dispersion or spin–orbit coupling. It started on that site and was rattled and relaxed, and no other site was searched. PBEsol relaxed the atoms to 0.005 eV/Å without strain, and to 0.01 at each strain of the series. r²SCAN and RPBE each moved the atoms again, without strain. Each method has its own lattice and elastic constants, and its cutoff's middle is 390 eV in PBEsol, 450 eV in r²SCAN and 390 eV in RPBE. Each relaxed cell was searched for lower electronic states of that symmetry. A strained one starts from the unstrained structure and magnetic order, so another form may come lower under strain. Dipoles come from the stress less the perfect supercell's, averaged over the defect's own symmetry.", "known_error": "On about 4×4×4 k-points the main method (PBEsol, or RPBE in Fe, Co and Ni) missed 63 measured volumes of solutes and vacancies in elemental metals by just over 25% of their mean size on average, with every clear sign right, which narrowly fails a mark that was set beforehand. It was worst in iron and for both vacancies that were checked, whose contractions came out about twice the measured ones. No compound was checked. The series' departures from straight lines depend on the k-mesh, and are unsure.", "definitions": "Strain and stress are positive in tension. The conventional cell's a lies along x and its b in the plane of x and y, and tensors are listed as xx, yy, zz, yz, xz and xy. The elastic dipole is minus the formation energy's slope in the strain, with the atoms' chemical potentials fixed. The relaxation volume is that energy's slope in the pressure, where 1 Å³ is 6.24 meV/GPa. It's the crystal's change of volume at a fixed number of sites. An atom's listed neighbours are only its nearest, and may leave out bonds that are over about a tenth longer. Under biaxial strain the crystal is a film on the named plane with a free face, and under uniaxial stress a bar along the named direction with free sides, both by linear elasticity.", "notes": [], "host_crystal": {"space_group": "Fm-3m", "a_b_c_Å": {"PBEsol": [4.293, 4.293, 4.293], "r²SCAN": [4.327, 4.327, 4.327], "RPBE": [4.359, 4.359, 4.359]}, "volume_per_atom_Å3": {"PBEsol": 9.89, "r²SCAN": 10.13, "RPBE": 10.36}, "bulk_modulus_GPa": {"PBEsol": 268, "r²SCAN": 263, "RPBE": 238}, "elastic_constants_in_PBEsol_GPa": {"C11": 556, "C12": 124, "C44": 173}}, "structure_in_PBEsol": {"point_group_within_0.04_Å": "m-3m", "in_words": "One In has 6 C at 2.26 Å, and lies on a site of Ti, which in the perfect crystal has 6 neighbours at a mean 2.15 Å.", "nearest_atoms_Å": ["In 0.00 0.00 0.00", "C 2.26 0.00 0.00", "C 0.00 0.00 -2.26", "C 0.00 0.00 2.26", "C 0.00 -2.26 0.00", "C 0.00 2.26 0.00", "C -2.26 0.00 0.00"]}, "Bader_charges_and_volumes_in_PBEsol": "In +1.28 e and 11.6 Å³; the perfect host's C -1.66 e and 11.8 Å³; the perfect host's Ti +1.66 e and 8.0 Å³", "elastic_dipole_eV": {"PBEsol": [12.2, 12.2, 12.2, 0.0, 0.0, 0.0], "r²SCAN": [12.1, 12.1, 12.1, 0.0, 0.0, 0.0], "RPBE": [11.8, 11.8, 11.8, 0.0, 0.0, 0.0]}, "relaxation_volume_Å3": {"PBEsol": 7.3, "r²SCAN": 7.4, "RPBE": 7.9}, "slopes_of_the_formation_energy": {"meV_per_%_of_biaxial_strain": {"(0 0 1)": {"PBEsol": -189, "r²SCAN": -183, "RPBE": -178}}, "meV_per_%_of_strain_under_uniaxial_stress": {"[1 0 0]": {"PBEsol": -77, "r²SCAN": -73, "RPBE": -71}}}, "agreement_of_the_methods": "Each of the defect's volumes and slopes has 3 methods. Of the 3 that aren't close to zero, they agree on every sign, and their range is a median 8% of the largest size.", "series_in_PBEsol": {"hydrostatic_pressure": {"volume_change_%": [-1.5, 0.0, 1.5], "pressure_GPa": [4.15, 0.0, -3.89], "defect": {"change_in_formation_energy_meV": [185, 0, -180], "mean_distance_from_In_to_its_6_nearest_C_Å": [2.252, 2.263, 2.275]}}, "biaxial_strain_on_(0 0 1)": {"strain_%": [-2.0, -1.0, 0.0, 1.0, 2.0], "stress_GPa": [-14.02, -6.61, 0.0, 5.9, 11.16], "volume_change_per_unit_strain": 1.55, "defect": {"change_in_formation_energy_meV": [376, 189, 0, -189, -377], "mean_distance_from_In_to_its_6_nearest_C_Å": [2.239, 2.251, 2.263, 2.275, 2.288]}}, "uniaxial_stress_along_[1 0 0]": {"strain_%": [-1.0, 0.0, 1.0], "stress_GPa": [-5.38, 0.0, 4.84], "volume_change_per_unit_strain": 0.64, "defect": {"change_in_formation_energy_meV": [76, 0, -78], "mean_distance_from_In_to_its_6_nearest_C_Å": [2.258, 2.263, 2.268]}}}, "run_times": ["PBEsol relaxation, in the DFT code (128 atoms): 27 s on 32 vCPUs (AMD EPYC).", "PBEsol relaxation and search for lower states of the perfect supercell, in the DFT code (128 atoms): 54 s on 32 vCPUs (AMD EPYC).", "PBEsol relaxation and search for lower states, in the DFT code (128 atoms): 654 s on 32 vCPUs (Intel Xeon).", "PBEsol relaxations and searches for lower states under strain of the perfect supercell, in the DFT code, 3 runs (128 atoms): 163 to 793 s each on 32 vCPUs (AMD EPYC).", "PBEsol relaxations and searches for lower states under strain, in the DFT code, 3 runs (128 atoms): 326 to 1,550 s each on 32 vCPUs (AMD EPYC, Intel Xeon).", "r²SCAN relaxation and search for lower states of the perfect supercell, in the DFT code (128 atoms): 128 s on 32 vCPUs (AMD EPYC).", "r²SCAN relaxation and search for lower states, in the DFT code (128 atoms): 404 s on 32 vCPUs (AMD EPYC).", "RPBE relaxation and search for lower states of the perfect supercell, in the DFT code (128 atoms): 79 s on 32 vCPUs (AMD EPYC).", "RPBE relaxation and search for lower states, in the DFT code (128 atoms): 193 s on 32 vCPUs (AMD EPYC 9755)."]}